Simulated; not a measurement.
{"formula": "SrFe2Ge2", "space_group": "C2/m", "property": "Bader charges", "method": {"name": "r²SCAN, with Bader's analysis of the density", "program": "our DFT code", "known_error": "In our tests on over 100 crystals, our DFT code's and VASP's mean charges of an element differed by 0.01 e in the median, and by about 0.3 e at most, in perchlorates, where our DFT code's match a calculation with all the electrons."}, "notes": ["A Bader charge is not an oxidation state: in a salt it's usually smaller, and in an alloy it also counts how the atoms share the space.", "Our own script averages the atoms' charges, and gives any maximum of the density on a bond between two like atoms of a non-metal or metalloid to those atoms.", "Electrons between the atoms, as in an electride, count as an atom's unless the density has a maximum there.", "The remaining notes are on the crystal's structure and ground state.", "r²SCAN puts the magnetic metals Cr, Fe and Co too low in energy beside many of their compounds, so one that has been made can seem unstable, most of all where that element is among its competing phases.", "r²SCAN can give a metal moments that are too large, or that the real one lacks, and can choose the wrong order."], "caution": "The crystal's structure or ground state is in some doubt; see the notes after the results.", "values": {"mean_charges_e": {"Sr": 1.36, "Fe": 0.2, "Ge": -0.88}, "mean_basin_volumes_Å3": {"Sr": 17.8, "Fe": 14.7, "Ge": 23.1}}, "structure": {"cell": {"a": 11.758, "b": 4.076, "c": 4.111, "beta": 108.71}, "sites": [["Sr", "2a", 0, 0, 0], ["Fe", "4i", 0.2488, 0, 0.7768], ["Ge", "4i", 0.3723, 0, 0.3905]], "relaxed_in": "r²SCAN", "starting_structure": "a calculated one from the Alexandria database"}, "ground_state": {"method": "r²SCAN", "program": "our DFT code", "energy_above_hull_meV_per_atom": 91, "magnetic_order": "antiferromagnetic"}, "notes_on_the_results": {"notes": ["The remaining notes are on the crystal's structure and ground state.", "The crystal's relaxation began in space group I4/mmm with 5 atoms in the primitive cell, and didn't keep that symmetry.", "Against the structure on which the magnetic orders were first compared, the lowest one's relaxation strains the crystal by up to 2.0% and shifts atoms by up to 0.12 Å."]}, "run_times": {"this_property": ["Our DFT code, r²SCAN single point with Bader charges (10 atoms, 540 k-points, spin-polarised): 36 s on 16 vCPUs (AMD EPYC)."]}}